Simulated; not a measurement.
{"formula": "InIrSe3", "space_group": "R-3", "property": "relaxed structure and formation energy", "method": {"name": "r²SCAN+rVV10", "program": "dft", "known_error": "On compounds with a large volume per atom in our tests, it missed measured formation enthalpies by 0.06 eV per atom and volumes by 1.7% on average. Its competing phases and elements may have used any of our builds. Put on one zero, their energies agreed within 0.13 meV per atom in nine of ten, but about one magnetic run in fifty ended in another state."}, "notes": ["A learned potential took the relaxation's first steps, and DFT finished it. No distortion of lower symmetry was looked for, except any that an order of spins or orbitals brings, so the crystal may be unstable against one.", "The values with spin–orbit coupling rest on a further run, with no atom moved. All the others leave it out.", "The hull is built from a list of measured and predicted phases of these elements, in the same method. Most of those were relaxed by a learned potential and then loosely by DFT, which in a few left the potential's cell as it was.", "In our tests the cohesive energies of 22 transition metals missed by 0.4 eV per atom on average, and a compound carries its elements' errors in proportion.", "A label such as In1 counts that element's sites, in the structure's order.", "The formation energy is relative to fcc In, fcc Ir and trigonal Se.", "Our list of phases has no other structure of this formula, so none was compared."], "caution": "Some of these results are doubtful; see the notes after them.", "structure": {"cell": {"a": 6.573, "c": 19.561}, "sites": [["In", "3a", 0, 0, 0], ["In", "3b", 0, 0, 0.5], ["Ir", "6c", 0, 0, 0.1743], ["Se", "18f", 0.0161, 0.3159, 0.9021]], "relaxed_in": "r²SCAN+rVV10", "before_relaxation": {"source": "a calculated one from the Alexandria database", "space_group": "R-3", "cell": {"a": 6.663, "c": 20.316}, "sites": [["In", "3a", 0, 0, 0], ["In", "3b", 0, 0, 0.5], ["Ir", "6c", 0, 0, 0.1745], ["Se", "18f", 0.0187, 0.3136, 0.8994]]}}, "values": {"formation_energy_eV_per_atom": -0.461, "energy_above_hull_meV_per_atom": 63, "cohesive_energy_eV_per_atom": 4.13, "band_gap_eV": 0.33, "gap_is_direct": false, "least_direct_gap_eV": 0.81, "density_g_per_cm3": 7.4, "volume_Å3_per_atom": 24.4, "magnetic_order": "none", "formation_energy_with_spin_orbit_eV_per_atom": -0.459, "band_gap_with_spin_orbit_eV": 0.33, "least_direct_gap_with_spin_orbit_eV": 0.73, "dimensions_of_bonding": 3, "is_polar": false, "nearest_neighbours_Å": {"Ir–Se": 2.51, "In–Se": 2.71}, "neighbours": {"In1": "6 Se at 2.79 Å [InSe₆ octahedron, angles 78 to 102°]", "In2": "6 Se at 2.71 Å [InSe₆ octahedron, angles 82 to 98°]", "Ir": "6 Se (3 at 2.51 and 3 at 2.52 Å) [IrSe₆ octahedron, angles 81 to 99°]", "Se": "2 Ir at 2.51 and 2.52 Å and 2 In at 2.71 and 2.79 Å"}, "shortest_distances_of_other_pairs_Å": {"In–Ir": 3.41, "Ir–Ir": 3.81}, "lowest_mixture_of_other_formulas": [{"formula": "In2Se3", "space_group": "I4_1/amd", "share_of_atoms": 0.5, "formation_energy_eV_per_atom": -0.674, "structure_is_by_analogy": true}, {"formula": "IrSe2", "space_group": "Pnma", "share_of_atoms": 0.45, "formation_energy_eV_per_atom": -0.414, "structure_is_from": "the Materials Project"}, {"formula": "Ir", "share_of_atoms": 0.05}], "energy_above_that_mixture_meV_per_atom": 63}, "notes_on_the_results": {"notes": ["With a gap as narrow as this crystal's, r²SCAN+rVV10 can put the wrong valley lowest, as it does in Ge.", "Through its 6 Se, In1 shares faces with 2 Ir, and corners with 6 In (In–Se–In 131°) and 6 Ir. Through its 6 Se, In2 shares edges with 6 Ir, and corners with 6 In (In–Se–In 131°). Through its 6 Se, Ir shares a face with 1 In, edges with 3 In and 3 Ir, and corners with 3 In.", "No moments survive from a start with parallel spins.", "The band gap is indirect, from the zone-boundary point k = (0.5, 0, 0.5) to Γ. The least direct gap lies at a point near k = (0.43, −0.03, 0.31). Here k is in the reciprocal axes of the conventional cell.", "In r²SCAN+rVV10, a gap as narrow as this crystal's is often half the real one, or less."]}, "run_times": {"relaxation_and_ground_state": ["The learned potential PET-MAD, first guess at the structure, which DFT may not use (10 atoms): 9 s on 4 vCPUs (AMD EPYC).", "r²SCAN+rVV10 single point, 6 runs (10 atoms): from 9 s (4×4×4 k-mesh, light settings) to 17 s (196 k-points) on 4 vCPUs (AMD EPYC), summing to 77 s.", "r²SCAN+rVV10 relaxation (10 atoms, 81 k-points, 6 steps): 10 s on 16 vCPUs (AMD EPYC).", "r²SCAN+rVV10 single point with band energies (10 atoms, 100 k-points, bands at 91 k-points): 13 s on 16 vCPUs (AMD EPYC).", "r²SCAN+rVV10 single point with band energies, 3 runs (10 atoms, 100 k-points): from 15 s to 17 s (both of those: bands at 30 k-points) on 4 vCPUs (AMD EPYC), summing to 48 s.", "r²SCAN+rVV10+SOC single point with band energies (10 atoms, 4×4×4 k-mesh, bands at 11 k-points): 12 s on 16 vCPUs (AMD EPYC).", "Together these used 18 vCPU-minutes."]}}